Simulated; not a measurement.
{"formula": "NbI2Br2", "space_group": "Immm", "property": "Bader charges", "method": {"name": "r²SCAN+rVV10, with Bader's analysis of the density", "program": "our DFT code", "known_error": "In our tests on over 100 crystals, our DFT code's and VASP's mean charges of an element differed by 0.01 e in the median, and by about 0.3 e at most, in perchlorates, where our DFT code's match a calculation with all the electrons."}, "notes": ["Sites are numbered by element in the order of the structure's list, and are given only where an element's atoms differ by 0.05 e or more.", "A Bader charge is not an oxidation state: in a salt it's usually smaller, and in an alloy it also counts how the atoms share the space.", "Our own script averages the atoms' charges, and gives any maximum of the density on a bond between two like atoms of a non-metal or metalloid to those atoms.", "The values leave out spin–orbit coupling."], "caution": "The crystal's structure or ground state is in some doubt; see the notes after the results.", "structure": {"cell": {"a": 7.612, "b": 8.548, "c": 10.008}, "sites": [["Nb", "4e", 0.2105, 0, 0], ["I", "4i", 0, 0, 0.2241], ["I", "4j", 0.5, 0, 0.1922], ["Br", "8n", 0.2377, 0.2887, 0]], "relaxed_in": "r²SCAN+rVV10", "starting_structure": "a calculated one from the Open Quantum Materials Database"}, "values": {"mean_charges_e": {"Nb": 1.69, "I": -0.36, "Br": -0.49}, "charges_of_unlike_sites_e": {"I1": -0.31, "I2": -0.41}, "mean_basin_volumes_Å3": {"Nb": 14.2, "I": 39.9, "Br": 34.4}}, "ground_state": {"method": "r²SCAN+rVV10", "program": "our DFT code", "energy_above_hull_meV_per_atom": 0, "magnetic_order": "none"}, "notes_on_the_results": {"notes": ["The remaining notes are on the crystal's structure and ground state.", "At its size, the gap in r²SCAN+rVV10 is typically 20 to 40% too narrow, by our tests, and can be under half the real one."]}, "run_times": {"this_property": ["Our DFT code, r²SCAN+rVV10 single point with Bader charges (10 atoms, 5×5×5 k-mesh): 55 s on 4 vCPUs (Intel Xeon)."]}}